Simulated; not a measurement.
{"formula": "BaRu2Al9", "space_group": "P6/mmm", "property": "optical response and colour of a metal", "method": {"name": "r²SCAN", "program": "dft", "known_error": "In our tests on 21 metals, its reflectance near 633 nm missed the measured one by 4 percentage points in the median, but by 19 to 28 in copper, TiN and AuAl₂, and in an earlier test by 38 in VN."}, "notes": ["The spectrum is that of independent particles, without local fields or spin–orbit coupling. The free electrons' damping isn't calculated, but taken as 0.1 eV. The transitions between bands are smeared by 0.1 eV, and their lifetimes, which would smooth peaks and dips, are left out.", "A reflectance is a flat surface's at normal incidence, and the colour is that of its mirror reflection in daylight. They and ε are means over polarisations. The film is free-standing and has that mean ε, and the sunlight is AM1.5G. The sphere is far smaller than the wavelength, and a value for a range is a mean over photon energy.", "The lowest plasmon is taken as the first energy at which ε₁ rises through zero with an ε₂ under 2, or under 5 if that zero is sharp. The strongest peak of energy loss can lie far higher. Over 8 eV ε₁ often grazes zero, so the plasmon can be many eV wide, and another zero could have counted. Its energy hasn't been tested against measurement."], "values": {"unscreened_plasma_energy_of_free_electrons_eV": 3.73, "least_unscreened_plasma_energy_over_polarisations_eV": 3.21, "polarisation_of_plasmon_and_onset": "along c", "lowest_plasmon_eV": 13.7, "interband_onset_eV": null, "reflectance_percent": {"450 nm": 53, "550 nm": 51, "633 nm": 48, "650 nm": 47}, "permittivity_at_633_nm": {"ε1": 10, "ε2": 22}, "interband_ε2": {"0.5 eV": 39, "0.75 eV": 26, "1 eV": 22, "1.25 eV": 13, "1.5 eV": 12, "2 eV": 22, "3 eV": 16, "5 eV": 7.9}, "colour_CIELAB": {"L*": 77, "a*": -2, "b*": -2, "C*": 3}, "sunlight_absorbed_by_an_opaque_piece_percent": 48, "daylight_through_a_10_nm_film_percent": 21, "width_of_hyperbolic_range_eV": 0.0, "absorption_of_a_small_sphere_in_water_um2_per_um3": {"400 to 700 nm": 12, "700 to 1350 nm": 7.5}, "mean_interband_ε2_from_800_to_2500_nm": 21}, "structure": {"cell": {"a": 8.163, "c": 4.018}, "sites": [["Ba", "1a", 0, 0, 0], ["Ru", "2c", "1/3", "2/3", 0], ["Al", "3f", 0.5, 0, 0], ["Al", "6m", 0.2144, 0.4288, 0.5]], "relaxed_in": "r²SCAN", "starting_structure": "a calculated one from the Alexandria database"}, "ground_state": {"method": "r²SCAN", "program": "dft", "energy_above_hull_meV_per_atom": 36, "magnetic_order": "none"}, "notes_on_the_results": {"notes": ["The free electrons' plasma energy is 3.73 eV (3.2 across c and 4.6 along c). The plasmon is given for light polarised along c, where the crystal conducts best. That polarisation's ε₁ first rises through zero at 1.51 eV, but with an ε₂ of 8.1 that is too damped to count as a plasmon. The lowest zero that is sharp, or has little loss, is the plasmon at 13.70 eV.", "Up to 8 eV, the mean ε₂ of the transitions between bands has a local peak of 22 at 2.0 eV. For light polarised along c, the ε₂ of the transitions between bands is already over 1 at 0.3 eV, the lowest energy that is looked at, so no onset is given. A clear window, in which it stays under 1 just above the plasmon, is looked for only where the plasmon lies under 5 eV.", "At 633 nm, by axis, ε is 10 + 29i across c and 9.8 + 7.5i along c. Depending on the polarisation, it reflects 56% across c and 33% along c, a contrast of 22 points by the unrounded values.", "Between 0.5 and 5 eV, a small sphere of it in water absorbs with its most prominent peak at 1.40 eV, where its cross-section for each volume is 10 μm² per μm³ and ε is −2.5 + 8.7i for the polarisation that absorbs most. By 5 eV that cross-section has risen further, to 67. The sphere's plasmon needs ε₁ near −3.5 and a small ε₂.", "From 2.28 eV to 3.49 eV, ε₁ is negative for one polarisation and positive for another, and that is the widest of several such stretches. But to count as hyperbolic it has to be larger in size than ε₂ in both, and no such range is 0.05 eV wide. Within that stretch it comes nearest at 2.87 eV, where ε is −3.0 + 17i across c and 4.0 + 21i along c."]}, "run_times": {"this_property": ["r²SCAN single point with independent-particle optics (12 atoms, 297 k-points, 119 bands, k·p interpolation between the k-points): 58 s on 4 vCPUs (AMD EPYC)."]}}